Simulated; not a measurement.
{"material": "amorphous In₄₆Ga₂₈Zn₂₀Zr₆ oxide", "nominal_atomic_percent": {"Ga": 11.52, "In": 18.93, "O": 58.85, "Zn": 8.23, "Zr": 2.47}, "how_its_cells_were_made": "The learned potential PET-MAD-S 1.6 cooled 6 melts of about 98 atoms (starting temperature 3200 to 3600 K) at 71 to 210 K/ps, with its pressure corrected to DFT's, to 45% of their starting temperature, and then to 300 K in a few ps. VASP, in r²SCAN+rVV10 without spin, then relaxed each glass's atoms and volume at 0 K. Springs kept the hot anions from pairing. So fast a quench leaves more disorder than a real glass has, and the composition may really crystallise or unmix.", "cell": "Number 5 of 6. One cell's values scatter about the glass's.", "atoms_in_the_cell": {"Ga": 12, "In": 18, "O": 57, "Zn": 8, "Zr": 2}, "structure": {"method": "A learned potential's quench, last relaxed in r²SCAN+rVV10 by our DFT code.", "cubic_cell_side_angstrom": 10.799, "positions_angstrom": {"Ga": [[1.17, 4.91, 0.75], [0.98, 2.37, 2.18], [10.23, 5.19, 7.75], [9.19, 9.91, 1.02], [3.83, 6.28, 10.28], [10.31, 7.48, 1.69], [0.77, 8.44, 7.5], [8.76, 9.39, 5.87], [5.16, 6.78, 4.28], [9.03, 5.75, 10.14], [4.54, 7.24, 7.51], [4.92, 2.5, 4.12]], "In": [[5.79, 9.99, 6.73], [2.42, 7.83, 2.27], [1.02, 10.54, 4.61], [0.31, 2.87, 5.56], [7.62, 6.61, 6.79], [7.79, 4.05, 4.75], [10.46, 6.29, 4.81], [2.1, 2.81, 8.78], [7.49, 1.8, 7.11], [3.92, 3.6, 1.1], [6.59, 8.31, 1.05], [8.67, 4.02, 1.75], [2.92, 4.64, 4.1], [6.63, 1.23, 1.38], [3.74, 10.8, 2.12], [5.21, 4.18, 7.09], [8.7, 0.99, 3.97], [4.32, 9.52, 10.01]], "O": [[9.1, 5.11, 6.29], [1.18, 1.1, 6.34], [3.14, 2.56, 4.71], [2.03, 3.96, 2.23], [0.77, 1.42, 9.31], [6.1, 2.9, 5.55], [0.53, 6.63, 7.04], [5.5, 10.19, 0.91], [5.91, 6.07, 7.83], [5.23, 2.25, 0.18], [3.17, 6.48, 8.53], [6.17, 0.6, 8.21], [4.74, 4.01, 3.02], [7.95, 2.51, 0.22], [0.93, 3.96, 7.41], [2.44, 6.36, 0.74], [7.66, 5.27, 0.4], [5.05, 7.65, 10.61], [6.57, 5.78, 5.02], [0.92, 4.67, 4.77], [8.94, 5.32, 3.41], [4.48, 8.98, 8.06], [9.02, 2.47, 5.56], [2.83, 9.32, 0.81], [7.42, 8.67, 7.16], [6.11, 7.68, 2.99], [0.12, 9.1, 1.06], [7.72, 2.69, 3.05], [8.85, 7.62, 5.18], [0.22, 1.68, 3.7], [9.93, 9.44, 7.39], [7.55, 0.07, 5.65], [9.16, 1.38, 8.28], [9.02, 6.73, 8.61], [4.86, 7.93, 5.74], [8.03, 9.24, 10.5], [10.59, 3.32, 1.07], [2.61, 9.66, 3.51], [8.59, 7.99, 1.93], [3.74, 5.23, 6.03], [3.87, 2.62, 7.78], [3.46, 6.63, 3.61], [3.2, 0.47, 9.74], [4.86, 4.83, 10.53], [10.45, 6.02, 0.55], [8.11, 0.01, 2.21], [2.07, 1.13, 1.43], [6.81, 3.47, 8.23], [1.57, 8.95, 5.94], [2.26, 3.94, 10.43], [9.82, 4.25, 9.31], [1.15, 9.3, 9.05], [10.16, 0.55, 0.29], [4.24, 10.8, 5.64], [5.22, 1.13, 2.97], [0.59, 7.16, 3.12], [9.84, 10.12, 4.52]], "Zn": [[2.18, 5.52, 7.08], [7.87, 7.07, 3.53], [8.56, 8.81, 8.77], [3.23, 1.43, 6.3], [6.51, 3.9, 10.11], [3.38, 9.09, 5.31], [10.79, 0.39, 7.75], [4.84, 1.5, 9.21]], "Zr": [[1.33, 10.53, 10.61], [9.66, 2.2, 10.0]]}}, "density": {"method": "The volume that VASP's r²SCAN+rVV10 gave after the learned potential's quench.", "known_error": "It was 4% from the measured density (root mean square) in 45 oxide glasses and dense films.", "g_per_cm3": 5.96}, "thermal_conductivity": {"method": "Calculated by the harmonic theory of Allen and Feldman, in r²SCAN+rVV10 without spin, by our plane-wave PAW DFT code. That relaxed the cell's atoms again at its volume, to 0.003 eV/Å, and found its force constants by perturbation theory, at 500 eV and Γ. They were interpolated to 4×4×4 wavevectors, with the long-ranged forces of the Born charges. A mode's diffusivity sums its couplings to the others by the heat flux, and we gave that sum's delta function a Gaussian's standard deviation of 1 meV, which is four spacings of the lower half of the modes. The modes have Bose–Einstein statistics, and the structure is frozen at every temperature. Anharmonicity, the long free paths of sound waves, any electrons' heat and a film's interfaces are left out.", "known_error": "It usually reads low, and it failed its check on films. For about 55 bulk oxide glasses at room temperature, it gave a median 0.8 of the measured value, and 0.65 to 1.1 for eight in ten. About a quarter of those were measured as diffusivities, which we multiplied by our own heat capacities. For 19 oxide and nitride films the median was 0.8 too, but that range was 0.5 to 1.6, and it predicted the changes between one laboratory's films no better than assuming none. In–Zn and In–Ga–Zn oxides read 0.45 to 0.75, and no oxide of Hf or Zr could be checked. Other temperatures are nearly unchecked, and the cold values can be much lower still, as Si₃N₄'s was at 100 K.", "at_300_k_w_per_m_k": 0.776, "along_x_y_and_z_at_300_k_w_per_m_k": [0.8, 0.781, 0.749], "by_temperature_w_per_m_k": {"100 K": 0.445, "150 K": 0.579, "200 K": 0.67, "250 K": 0.733, "300 K": 0.776, "400 K": 0.83, "500 K": 0.859, "600 K": 0.876}}, "dielectric_response": {"method": "Perturbation theory in r²SCAN+rVV10 by our DFT code, on a shifted 2×2×2 mesh, with the ions' part from the harmonic modes at Γ. One soft mode can dominate that part in a cell.", "known_error": "These weren't themselves checked against measurements. In 356 oxide cells both constants were a median 2% above those of a method in VASP, whose static constant erred by about 25% against measured oxides. That one was 1.6 to 1.8 times too high for five of nine films with much La or Zr, and only 0.4 to 0.6 of the four highest measured constants, those of Nb₂O₅, SrTa₂O₆, LaLuO₃ and a bismuth borate.", "electronic_dielectric_constant": 4.06, "static_dielectric_constant": 13.0, "mean_born_charges_e": {"Ga": 2.92, "In": 3.22, "O": -2.1, "Zn": 2.11, "Zr": 5.0}}, "notes_on_the_results": {"remarks": ["1 of the 6 melts showed Bragg peaks at first, and ended amorphous only when cooled again, faster."]}, "run_times": ["r²SCAN+rVV10 relaxation, perturbation theory with a field and Allen–Feldman sums in our DFT code (97 atoms): 1,042 s on 16 vCPUs (AMD EPYC)."]}